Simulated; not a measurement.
{"reaction": "[Bi(OMe)3]2 → 2 Bi(OMe)3", "what": "Splitting the dimer of trimethoxobismuth, in the gas", "ligands": {"OMe": "methoxo"}, "about": "Each species is calculated as one uncharged molecule in vacuum, in its lowest form found, whatever its form in a real solid, liquid or vapour. Molecules are chosen to fill series, and some have never been made.", "series": ["Splitting the dimer of M(OMe)3, in the gas", "Splitting the dimer of BiZ3, in the gas"], "method": {"program": "The DFT code, in Gaussian basis sets, with all electrons and scalar relativity (X2C).", "structures": "Shapes, conformers and spins were searched with the learned potential OrbMol-v2. The lowest few of each spin were then relaxed in PBE0-D3(BJ), which also gave the harmonic vibrations. That used x2c-TZVPPall on C and H, and the energies' basis on other atoms.", "energies": "Single points on those structures, each with a search for lower electronic states, in x2c-TZVPPall (quadruple zeta from K on) with added diffuse functions, and with no counterpoise correction. Open shells are unrestricted, and so is a singlet where that lowers it. Each species has the spin that is lowest in ωB97M-V, which is the main method. ωB97M(2) is a double hybrid.", "CCSD(T)": "On restricted Hartree–Fock orbitals, in x2c-TZVPPall, plus MP2's change on going to x2c-QZVPPall with added diffuse functions. Hf to Hg instead have cc-pwCVTZ-PP and cc-pwCVQZ-PP, with core potentials. The valence is correlated, with any shells just under it, and the rest is frozen. It isn't extrapolated to a complete basis.", "thermal_terms": "An ideal gas at 1 bar, of rigid rotors with PBE0-D3(BJ)'s unscaled harmonic vibrations. The entropy of modes under about 100 cm⁻¹ is damped by Grimme's formula. Only one conformer counts, so entropies and free energies of floppy molecules are rough. All the methods share these terms, and the spin–orbit shift.", "charges_and_bond_orders": "Intrinsic charges and spin populations come from the DFT code's own form of intrinsic atomic orbitals, and bond orders are Wiberg–Mayer indices in similar orbitals.", "spin_orbit_coupling": "Its shift is that of self-consistent two-component PBE0, in a triple-zeta basis with spin–orbit core potentials on heavy atoms. A light degenerate radical has its first-order lowering instead, and a free F, Cl or Br atom has its hydride's shift plus that lowering (an atom's from the DFT code's built-in PBE atom)."}, "check_against_measurements": "This reaction counts as unchecked, as the check had too few cases like it. On 20 measured enthalpies of splitting dimers (halides of Li, Na, K, Al, Ga, In, Sn and Fe, and Al2Me6), ωB97M-V is off by a mean of 5 kJ/mol (3.1%), and passes the marks that were set beforehand.", "check_of_the_search": "Of 139 random reactions that were searched again, with 2.5 times the effort and other random starts, 0 of 263 species and 2 of 32 saddles came out over 4 kJ/mol lower. The largest fall in a barrier was 41 kJ/mol (13%). The reaction enthalpies moved by a mean of 0.1 kJ/mol (0.04%). That leaves out 1 whose repeat hadn't ended.", "products_less_reactants": {"enthalpy_at_298_K_kJ_per_mol": {"ωB97M-V": 85.5, "PBE0-D3(BJ)": 79.4, "r²SCAN-D4": 81.9, "ωB97M(2)": 83.7, "CCSD(T)": 84.8}, "agreement": "The 5 values agree on its sign. They span 6 kJ/mol, or 7% of ωB97M-V's.", "its_parts_kJ_per_mol": {"ωB97M-V electronic energy": 93.9, "spin–orbit shift": -3.9, "PBE0-D3(BJ) zero-point energy": -2.3, "heating to 298 K": -2.1}, "PBE0-D3(BJ)_entropy_at_298_K_J_per_mol_K": 185, "ωB97M-V_Gibbs_energy_at_1_bar_kJ_per_mol": {"298 K": 30, "500 K": -11, "700 K": -53}, "D3(BJ)_dispersion's_part_of_PBE0's_value_kJ_per_mol": 28.5}, "ceilings_on_the_rate": {"method": "A rough ceiling, as no path was searched: the equilibrium constant, times the rate at which the two products would rejoin if every collision of hard spheres 5 Å across did so, and at most kT/h. A barrier to rejoining, a change of spin or the need to line up makes the real rate lower, perhaps by powers of ten. It's the forward rate alone, in the high-pressure limit, so a small molecule at a reactor's pressure can be far slower, and a surface far faster. The rates aren't checked against measurements, and an error of 10 kJ/mol changes one 8-fold at 300 °C. The methods share their entropies, whose error can be tenfold too, and isn't in the spread.", "200 °C": {"log10_of_the_rate_per_s": {"ωB97M-V": 9.8, "PBE0-D3(BJ)": 10.5, "r²SCAN-D4": 10.2, "ωB97M(2)": 10.0, "CCSD(T)": 9.9}, "spread_across_methods_in_powers_of_ten": 0.7, "in_ωB97M-V": {"set_by": "the products' parting", "ΔH_kJ_per_mol": 83, "log10_of_the_prefactor_of_exp(−ΔH/RT)_per_s": 18.9}}, "300 °C": {"log10_of_the_rate_per_s": {"ωB97M-V": 11.5, "PBE0-D3(BJ)": 12.1, "r²SCAN-D4": 11.9, "ωB97M(2)": 11.7, "CCSD(T)": 11.6}, "spread_across_methods_in_powers_of_ten": 0.6, "in_ωB97M-V": {"set_by": "the products' parting", "ΔH_kJ_per_mol": 81, "log10_of_the_prefactor_of_exp(−ΔH/RT)_per_s": 18.9}}, "400 °C": {"log10_of_the_rate_per_s": {"ωB97M-V": 12.8, "PBE0-D3(BJ)": 13.1, "r²SCAN-D4": 13.0, "ωB97M(2)": 12.9, "CCSD(T)": 12.8}, "spread_across_methods_in_powers_of_ten": 0.4, "at the cap that kT/h sets": ["PBE0-D3(BJ)"], "in_ωB97M-V": {"set_by": "the products' parting", "ΔH_kJ_per_mol": 79, "log10_of_the_prefactor_of_exp(−ΔH/RT)_per_s": 18.9}}}, "species": [{"species": "[Bi(OMe)3]2", "name": "trimethoxobismuth dimer", "formula": "C6H18Bi2O6", "spin": "singlet", "starts_relaxed": {"by the learned potential": 80, "by DFT, until clearly higher": 4}, "in_PBE0-D3(BJ)": {"bonds_to_the_centre": [{"ligand": "OMe", "count": 2, "distances_Å": {"Bi–O": 2.079}, "bond_order": 0.69, "relaxed_force_constant_N_per_m": 233, "ligand's_intrinsic_charge_e": -0.52}, {"ligand": "OMe", "count": 2, "binds": "bridging", "distances_Å": {"Bi–O": [2.124, 2.525]}, "sum_of_those_bonds'_orders": 0.78, "ligand's_intrinsic_charge_e": -0.48}, {"ligand": "OMe", "count": 2, "distances_Å": {"Bi–O": 2.054}, "bond_order": 0.73, "relaxed_force_constant_N_per_m": 255, "ligand's_intrinsic_charge_e": -0.49}], "angles_degrees": {"O–Bi–O": [67, 83, 90, 94, 97, 156]}, "distance_between_the_centres_Å": 3.883, "bond_order_between_the_centres": 0.0, "centre's_charge_e": {"intrinsic": 1.49, "Bader": 1.87}, "dipole_moment_D": 0.01, "highest_filled_level_eV": -7.29, "orbital_gap_eV": 6.26, "zero_point_energy_kJ_per_mol": 655.3, "entropy_at_298_K_J_per_mol_K": 697, "strongest_harmonic_infrared_bands_[cm⁻¹,km/mol]": [[447, 428], [1082, 279], [1100, 327], [1119, 414], [2986, 315]], "atoms_Å": "Bi 0.000 0.000 0.000; C -0.891 1.013 2.774; O -0.023 1.210 1.691; H -1.913 1.347 2.548; H -0.941 -0.037 3.081; H -0.531 1.599 3.626; C -0.522 -2.482 -2.357; O -0.963 -1.187 -2.009; H -1.231 -2.978 -3.025; H -0.400 -3.090 -1.455; H 0.441 -2.420 -2.873; C -2.035 -2.032 1.016; O -0.684 -1.664 0.992; H -2.699 -1.200 1.277; H -2.161 -2.816 1.769; H -2.368 -2.441 0.052; Bi -2.871 -0.447 -2.576; C -1.990 -1.467 -5.351; O -2.852 -1.662 -4.263; H -0.965 -1.794 -5.128; H -1.948 -0.418 -5.664; H -2.350 -2.060 -6.198; C -2.343 2.042 -0.224; O -1.904 0.746 -0.572; H -1.636 2.534 0.449; H -2.458 2.653 -1.125; H -3.310 1.982 0.287; C -0.843 1.584 -3.606; O -2.194 1.216 -3.575; H -0.182 0.756 -3.884; H -0.725 2.377 -4.351; H -0.501 1.982 -2.641"}}, {"species": "Bi(OMe)3", "name": "trimethoxobismuth", "formula": "C3H9BiO3", "spin": "singlet", "starts_relaxed": {"by the learned potential": 40, "by DFT, until clearly higher": 2}, "in_PBE0-D3(BJ)": {"bonds_to_the_centre": [{"ligand": "OMe", "count": 3, "distances_Å": {"Bi–O": 2.053}, "bond_order": 0.74, "relaxed_force_constant_N_per_m": 268, "ligand's_intrinsic_charge_e": -0.49}], "angles_degrees": {"O–Bi–O": [97]}, "centre's_charge_e": {"intrinsic": 1.48, "Bader": 1.81}, "dipole_moment_D": 0.54, "highest_filled_level_eV": -7.61, "orbital_gap_eV": 6.8, "zero_point_energy_kJ_per_mol": 326.5, "entropy_at_298_K_J_per_mol_K": 441, "strongest_harmonic_infrared_bands_[cm⁻¹,km/mol]": [[490, 192], [1088, 221], [1117, 280], [3004, 207], [3064, 121]], "atoms_Å": "Bi 0.000 0.000 0.000; C -0.066 1.315 2.754; O -0.443 0.190 1.995; H -0.724 1.377 3.625; H 0.967 1.230 3.112; H -0.156 2.249 2.190; C 1.844 2.428 -0.089; O 0.543 1.952 -0.334; H 1.979 2.704 0.964; H 2.614 1.695 -0.351; H 2.003 3.322 -0.698; C 2.579 -0.746 1.450; O 1.891 -0.769 0.223; H 1.921 -0.945 2.302; H 3.072 0.220 1.618; H 3.349 -1.521 1.426"}}], "notes_on_the_results": {"remarks": ["The dimer is bridged by 2 OMe."]}, "run_times": ["search over shapes, conformers and spins, with the learned potential OrbMol-v2, 2 runs (16 to 32 atoms): 233 to 1,375 s each on 4 vCPUs (AMD EPYC).", "PBE0-D3(BJ) relaxations and vibrations, in the DFT code (32 atoms): 1,204 s on 16 vCPUs (AMD EPYC).", "single points in four functionals, with PBE0's charges and bond orders, in the DFT code (32 atoms): 333 s on 16 vCPUs (AMD EPYC).", "PBE0-D3(BJ) relaxations and vibrations, in the DFT code (16 atoms): 323 s on 8 vCPUs (Intel Xeon).", "single points in four functionals, with PBE0's charges and bond orders, in the DFT code (16 atoms): 115 s on 8 vCPUs (AMD EPYC).", "PBE0 single points without and with spin–orbit coupling, in the DFT code (32 atoms): 36 s on 16 vCPUs (AMD EPYC).", "CCSD(T) in a triple-zeta basis, and MP2 in a quadruple-zeta one, in the DFT code (32 atoms): 125 s on one H100.", "PBE0 single points without and with spin–orbit coupling, in the DFT code (16 atoms): 15 s on 8 vCPUs (AMD EPYC).", "CCSD(T) in a triple-zeta basis, and MP2 in a quadruple-zeta one, in the DFT code (16 atoms): 261 s on 16 vCPUs (AMD EPYC)."]}